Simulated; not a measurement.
{"formula": "Sc4CuAu2Ga", "space_group": "R-3m", "property": "orbital make-up of the electronic states", "method": {"name": "r²SCAN, with Löwdin's projections of the states", "program": "our DFT code", "known_error": "In our tests on 61 crystals, our DFT code and VASP agreed within 0.05 eV on a centre and 1 point on a share nine times in ten, but another choice of orbitals often changes a share by 10 to 60% of itself, and typically moves a centre by 0.1 eV, or by 0.3 for an early metal's d and 0.7 for a metal's p."}, "notes": ["Our DFT code projects the states on free atoms' orbitals, made orthogonal by Löwdin's method, and our own script averages over energy, so counts and shares are approximate.", "A shell's centre is the mean energy of the middle 80% of its filled states, over all its element's atoms, and its marks are the means around their 10% and 90% points. Its count includes its share of the bonds, so a formally empty shell has one too.", "Energies are from the Fermi level, and states are counted down to −12 eV, or −17 for Sc 3d, Ga 4s and Ga 4p. A shell may have gaps between its marks, so its centre is a mean and needn't be a level. Weight in a distant band can pull a mark far out, and the centre too.", "Densities of states are of both spins, and are converged to about 5%, except beside narrow peaks and in dips. Those at the Fermi level are averaged over about 0.1 eV, so beside a steep edge they take in its tail.", "The rest of the states lies in shells that aren't named, such as most elements' outer s, or in no orbital, as between the atoms. Most metals' empty p shells aren't projected on, so their neighbours' counts and shares take in part of that weight.", "The d shell of Sc is wide enough to take in part of the neighbours' states, so its weight in the filled states and at the Fermi level can be too high.", "These states are calculated without spin–orbit coupling, which would split Au 5d."], "structure": {"cell": {"a": 4.729, "c": 23.178}, "sites": [["Sc", "6c", 0, 0, 0.1228], ["Sc", "6c", 0, 0, 0.373], ["Cu", "3a", 0, 0, 0], ["Au", "6c", 0, 0, 0.2497], ["Ga", "3b", 0, 0, 0.5]], "relaxed_in": "r²SCAN", "starting_structure": "a calculated one from the Alexandria database"}, "values": {"filled_shells": {"Sc 3d": {"electrons_per_atom": 1.9, "centre_eV": -2.24, "lower_mark_eV": -5.5, "upper_mark_eV": -0.3}, "Cu 3d": {"electrons_per_atom": 9.7, "centre_eV": -3.18, "lower_mark_eV": -3.5, "upper_mark_eV": -2.8}, "Au 5d": {"electrons_per_atom": 9.5, "centre_eV": -5.38, "lower_mark_eV": -5.7, "upper_mark_eV": -4.5}, "Ga 4s": {"electrons_per_atom": 1.3, "centre_eV": -6.57, "lower_mark_eV": -8.2, "upper_mark_eV": -3.2}, "Ga 4p": {"electrons_per_atom": 2.8, "centre_eV": -2.45, "lower_mark_eV": -5.8, "upper_mark_eV": -0.8}}, "states_at_the_fermi_level_per_eV_per_atom": 0.59, "mean_states_per_eV_per_atom_in_ranges_from_the_fermi_level": {"−1.5 to 0 eV": 0.56, "−0.3 to 0 eV": 0.59, "0 to 0.3 eV": 0.6, "0 to 1.5 eV": 1.03}, "shares_at_the_fermi_level_percent": {"Sc 3d": 64, "Ga 4p": 7, "Au 5d": 5, "Cu 3d": 2, "Ga 4s": 1, "the rest": 22}, "states_at_the_fermi_level_per_eV_per_atom_of_its_element": {"Sc 3d": 0.76, "Cu 3d": 0.089, "Au 5d": 0.11, "Ga 4s": 0.026, "Ga 4p": 0.31}}, "ground_state": {"method": "r²SCAN", "program": "our DFT code", "energy_above_hull_meV_per_atom": 36, "magnetic_order": "none"}, "notes_on_the_results": {"notes": ["Within 1.5 eV of the Fermi level the density of states, per eV and atom and averaged over about 0.1 eV, is highest (1.74) at +0.50 eV. It stays above half of that from +0.28 to +0.68 eV. Within 1.5 eV of the Fermi level it is lowest (0.41) at −0.65 eV."]}, "run_times": {"this_property": ["Our DFT code, r²SCAN single point with density of states (8 atoms, 9×9×9 k-mesh, 16×16×16 k-mesh for the density of states): 24 s on 16 vCPUs (AMD EPYC)."]}}